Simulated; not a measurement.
{"formula": "Mg(ClO4)2", "space_group": "P2_1/c", "property": "Bader charges", "method": {"name": "r²SCAN, with Bader's analysis of the density", "program": "our DFT code", "known_error": "In our tests on over 100 crystals, our DFT code's and VASP's mean charges of an element differed by 0.01 e in the median, and by about 0.3 e at most, in perchlorates, where our DFT code's match a calculation with all the electrons."}, "notes": ["Sites are numbered by element in the order of the structure's list, and are given only where an element's atoms differ by 0.05 e or more.", "A Bader charge is not an oxidation state: in a salt it's usually smaller, and in an alloy it also counts how the atoms share the space.", "Our own script averages the atoms' charges, and gives any maximum of the density on a bond between two like atoms of a non-metal or metalloid to those atoms.", "The remaining notes are on the crystal's structure and ground state.", "The gap in r²SCAN is typically 20 to 30% too narrow, by our tests."], "structure": {"cell": {"a": 4.874, "b": 8.482, "c": 7.865, "beta": 119.54}, "sites": [["Mg", "2a", 0, 0, 0], ["Cl", "4e", 0.308, 0.1705, 0.7491], ["O", "4e", 0.0621, 0.1199, 0.7906], ["O", "4e", 0.2765, 0.1606, 0.2158], ["O", "4e", 0.2882, 0.09, 0.5865], ["O", "4e", 0.388, 0.6441, 0.5749]], "relaxed_in": "r²SCAN", "starting_structure": "a measured one from the Crystallography Open Database"}, "values": {"mean_charges_e": {"Mg": 1.8, "Cl": 3.46, "O": -1.09}, "charges_of_unlike_sites_e": {"O1": -1.11, "O2": -1.12, "O3": -1.03, "O4": -1.1}, "mean_basin_volumes_Å3": {"Mg": 4.8, "Cl": 5.2, "O": 15.5}}, "ground_state": {"method": "r²SCAN", "program": "our DFT code", "energy_above_hull_meV_per_atom": 83, "magnetic_order": "none"}, "run_times": {"this_property": ["Our DFT code, r²SCAN single point with Bader charges (22 atoms, 144 k-points): 11 s on 16 vCPUs (AMD EPYC)."]}}